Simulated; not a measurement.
{"formula": "CaRh2Ge2", "space_group": "I4/mmm", "property": "Bader charges", "method": {"name": "r²SCAN, with Bader's analysis of the density", "program": "our DFT code", "known_error": "In our tests on over 100 crystals, our DFT code's and VASP's mean charges of an element differed by 0.01 e in the median, and by about 0.3 e at most, in perchlorates, where our DFT code's match a calculation with all the electrons."}, "notes": ["A Bader charge is not an oxidation state: in a salt it's usually smaller, and in an alloy it also counts how the atoms share the space.", "Our own script averages the atoms' charges, and gives any maximum of the density on a bond between two like atoms of a non-metal or metalloid to those atoms.", "Electrons between the atoms, as in an electride, count as an atom's unless the density has a maximum there."], "values": {"mean_charges_e": {"Ca": 1.43, "Rh": -0.64, "Ge": -0.08}, "mean_basin_volumes_Å3": {"Ca": 13.5, "Rh": 19.6, "Ge": 18.3}}, "structure": {"cell": {"a": 4.141, "c": 10.425}, "sites": [["Ca", "2a", 0, 0, 0], ["Rh", "4d", 0, 0.5, 0.25], ["Ge", "4e", 0, 0, 0.3732]], "relaxed_in": "r²SCAN", "starting_structure": "a calculated one from the Materials Project"}, "ground_state": {"method": "r²SCAN", "program": "our DFT code", "energy_above_hull_meV_per_atom": 0, "magnetic_order": "none"}, "run_times": {"this_property": ["Our DFT code, r²SCAN single point with Bader charges (5 atoms, 972 k-points): 8 s on 4 vCPUs (AMD EPYC)."]}}